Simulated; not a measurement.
{"formula": "ZrTe5", "space_group": "Cmcm", "property": "Seebeck coefficient against doping and temperature", "of": {"carriers": "electrons"}, "method": {"name": "Boltzmann equation at a constant relaxation time, on r²SCAN's bands with spin–orbit coupling and without rVV10", "program": "The DFT code and BoltzTraP2 26.3.1", "known_error": "In our tests on six undoped semimetals at 300 K, it had the wrong sign in four, and missed the measured coefficients by 9 to 177 μV/K. In later tests with the DFT code on ScAs and WSi₂, whose bands overlap by over 1 eV, it had the right signs, and missed their small coefficients by up to 7 μV/K. In our tests on 18 doped crystals with gaps under 1 eV in r²SCAN, it missed 76 measured coefficients by 24 μV/K in the median, and nine in ten by under 100."}, "notes": ["BoltzTraP2 interpolated the bands from 635 k-points that symmetry leaves distinct, and misses further points near the edges by about 5 meV.", "Each mass is that of one parabolic band with as many electrons and the same conductivity or Seebeck coefficient. Those are of the electrons alone, and count the undoped crystal's own among them.", "While one sign of carrier conducts, the coefficient depends on how the relaxation time changes with energy, and not on its length. The second set of values has scattering in proportion to the density of states, which in doped crystals missed measurements by more, nearly always falling short, and sometimes had the wrong sign.", "The highest power factor is sought among the dopings of 10¹⁷ to 10²¹ per cm³ that give the coefficient the carriers' own sign, and leave the Fermi level within 0.5 eV of the gap.", "Doping only moves the Fermi level in the static crystal's bands, which is crude at 10²¹ per cm³. Phonon drag and polarons are left out, and whether the crystal can be so doped or so heated isn't calculated."], "caution": "Some of these results are doubtful; see the notes after them.", "structure": {"cell": {"a": 4.022, "b": 14.792, "c": 13.675}, "sites": [["Zr", "4c", 0, 0.1821, 0.25], ["Te", "4c", 0, 0.8324, 0.25], ["Te", "8f", 0, 0.2888, 0.0656], ["Te", "8f", 0, 0.4319, 0.6493]], "relaxed_in": "r²SCAN+rVV10", "starting_structure": "a calculated one from the Materials Project"}, "values": {"net_doping_per_cm3": [1e+18, 1e+19, 1e+20, 1e+21], "seebeck_coefficient_microvolt_per_K": {"300 K": [-89, -202, -154, -55], "600 K": [-57, -95, -213, -95], "900 K": [-32, -45, -142, -120]}, "seebeck_coefficient_with_scattering_by_density_of_states_microvolt_per_K": {"300 K": [26, -9, -22, -31], "600 K": [42, 35, -14, -45], "900 K": [59, 57, 31, -48]}, "seebeck_coefficient_by_axis_microvolt_per_K": {"a": {"300 K": [-79, -192, -143, -45], "600 K": [-29, -66, -192, -83], "900 K": [2, -10, -108, -106]}, "b": {"300 K": [-156, -250, -189, -51], "600 K": [-218, -239, -250, -90], "900 K": [-198, -206, -235, -120]}, "c": {"300 K": [-108, -220, -173, -67], "600 K": [-104, -143, -242, -109], "900 K": [-84, -98, -188, -134]}}, "conductivity_over_relaxation_time_1e18_per_ohm_m_s": {"300 K": [1.8, 2.9, 18, 130], "600 K": [7.9, 8.1, 17, 110], "900 K": [18, 18, 22, 99]}, "conductivity_over_relaxation_time_by_axis_1e18_per_ohm_m_s": {"a": {"300 K": [3.7, 5.8, 35, 200], "600 K": [15, 15, 30, 170], "900 K": [34, 34, 38, 150]}, "b": {"300 K": [0.056, 0.099, 0.8, 6.7], "600 K": [0.25, 0.28, 0.77, 5.7], "900 K": [0.55, 0.57, 0.88, 4.9]}, "c": {"300 K": [1.7, 2.8, 19, 170], "600 K": [8.2, 8.6, 20, 160], "900 K": [20, 20, 26, 140]}}, "undoped_seebeck_coefficient_microvolt_per_K": {"300 K": -64, "600 K": -53, "900 K": -30}, "undoped_seebeck_coefficient_with_scattering_by_density_of_states_microvolt_per_K": {"300 K": 28, "600 K": 43, "900 K": 60}, "undoped_seebeck_coefficient_by_axis_microvolt_per_K": {"a": {"300 K": -55, "600 K": -25, "900 K": 3}, "b": {"300 K": -133, "600 K": -215, "900 K": -197}, "c": {"300 K": -81, "600 K": -100, "900 K": -83}}, "undoped_conductivity_over_relaxation_time_1e18_per_ohm_m_s": {"300 K": 1.7, "600 K": 7.9, "900 K": 18}, "undoped_conductivity_over_relaxation_time_by_axis_1e18_per_ohm_m_s": {"a": {"300 K": 3.6, "600 K": 15, "900 K": 34}, "b": {"300 K": 0.053, "600 K": 0.24, "900 K": 0.54}, "c": {"300 K": 1.6, "600 K": 8.2, "900 K": 20}}, "undoped_carriers_of_each_sign_per_cm3": {"300 K": 3.7e+18, "600 K": 2.4e+19, "900 K": 6.6e+19}, "fermi_level_above_the_conduction_band_bottom_eV": {"300 K": [-0.03, 0.0, 0.08, 0.21], "600 K": [-0.05, -0.04, 0.03, 0.2], "900 K": [-0.08, -0.08, -0.02, 0.18]}, "conductivity_mass_in_electron_masses": {"300 K": [0.12, 0.12, 0.15, 0.22], "600 K": [0.18, 0.18, 0.19, 0.25], "900 K": [0.23, 0.23, 0.23, 0.29]}, "seebeck_mass_in_electron_masses": {"300 K": [0.78, 0.83, 1.4, 1.9], "600 K": [1.5, 1.5, 1.6, 1.7], "900 K": [1.6, 1.6, 1.6, 1.5]}, "highest_power_factor_over_relaxation_time_1e10_W_per_m_K2_s": {"300 K": 66, "600 K": 130, "900 K": 150}, "doping_at_that_power_factor_per_cm3": {"300 K": 4e+20, "600 K": 4e+20, "900 K": 7e+20}, "seebeck_coefficient_at_that_power_factor_microvolt_per_K": {"300 K": -106, "600 K": -149, "900 K": -147}, "gap_of_these_bands_eV": 0.01}, "ground_state": {"method": "r²SCAN+rVV10", "program": "dft", "energy_above_hull_meV_per_atom": 0, "magnetic_order": "none"}, "notes_on_the_results": {"notes": ["The undoped crystal's own electrons and holes change the coefficient by 10 μV/K or more up to 10¹⁹ per cm³ at 300 K, up to 10²⁰ at 600 K and up to 10²⁰ at 900 K, and the second set's often at heavier doping and lower temperature too. Those values hang on the gap, and on giving electrons and holes the same relaxation time. r²SCAN usually makes a gap too narrow. HSE06 gives these bands a gap of 0.07 eV.", "The bands have a gap of 0.01 eV, against a gap or overlap of under 0.05 eV without spin–orbit coupling. A narrow gap or an overlap can change much with the method, and these results with it.", "Within 0.3 eV of their bottom, the conduction bands have minima at a point near k = (0.1, 0.94, 0.5) (2 valleys), at Γ (one valley), at a point near k = (0.24, 0.89, 0) (2 valleys, 0.09 eV higher), at the zone-boundary point k = (0.5, 0.5, 0.5) (one valley, 0.14 eV higher) and further off at other points. Here k is in the reciprocal axes of the conventional cell. Valleys with a barrier of under 15 meV between them count as one.", "If the real crystal has a gap, even HSE06 may leave it too narrow or closed, since the structure was relaxed without one, which can move the bonds that set it.", "The undoped values hang on the gap, and the coefficient above all on the assumption that electrons and holes have the same relaxation time. At 300, 600 and 900 K the two sets disagree even in its sign, so the bands alone don't settle it.", "The values without an axis are for grains of all orientations side by side. It can conduct under 5% as well along b as it does at best, so the coefficient there is of little use, and a few carriers of the other sign can set it.", "The remaining notes are on the crystal's structure and ground state.", "The ground state's bands, in r²SCAN+rVV10, touch or overlap only slightly, and that functional can close a real gap."]}, "run_times": {"this_property": ["r²SCAN single point, 2 runs (12 atoms): 10 s (24 k-points) and 19 s (96 k-points) on 4 vCPUs (AMD EPYC).", "r²SCAN single point with band energies, 3 runs (12 atoms, 80 k-points): from 9 s (bands at 48 k-points) to 13 s (bands at 85 k-points) on 16 vCPUs (AMD EPYC), summing to 32 s.", "r²SCAN+SOC single point with band energies, 6 runs (12 atoms, 81 k-points): from 31 s (bands at 28 k-points) to 2.5 min (bands at 119 k-points) on 16 vCPUs (AMD EPYC), summing to 8.3 min.", "BoltzTraP2, band interpolation and Boltzmann transport (12 atoms, 10 bands, 635 irreducible k-points): 12 s on 4 vCPUs (AMD EPYC).", "BoltzTraP2, band interpolation and search for valleys (12 atoms, 10 bands, 635 irreducible k-points): 9 s on 4 vCPUs (AMD EPYC).", "Together these used 2.4 vCPU-hours."]}}